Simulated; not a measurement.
{"formula": "C8H20Br2CoO6", "space_group": "P-1", "property": "band gap", "method": {"name": "HSE06, without phonons or spin–orbit coupling", "program": "dft", "known_error": "In our tests on 44 magnetic insulators of 3d metals, HSE06 missed the measured gap, mostly an edge of absorption, by 0.7 eV on average, and was usually too wide."}, "notes": ["Excitations within a partly filled d shell can absorb light far below this gap.", "Coordinates of k are in the reciprocal axes of the conventional cell.", "The remaining notes are on the crystal's structure and ground state.", "r²SCAN+rVV10 can choose the wrong magnetic order, or give one to a crystal that really has none."], "caution": "The crystal's structure or ground state is in some doubt; see the notes after the results.", "structure": {"cell": {"a": 5.716, "b": 6.86, "c": 10.062, "alpha": 99.77, "beta": 102.04, "gamma": 111.76}, "sites": [["Co", "1a", 0, 0, 0], ["H", "2i", 0.1609, 0.2516, 0.7913], ["H", "2i", 0.1609, 0.4851, 0.9023], ["H", "2i", 0.2343, 0.6306, 0.3586], ["H", "2i", 0.2665, 0.9549, 0.2347], ["H", "2i", 0.2637, 0.7418, 0.5379], ["H", "2i", 0.3023, 0.1053, 0.6065], ["H", "2i", 0.3024, 0.2507, 0.4748], ["H", "2i", 0.3539, 0.5693, 0.1493], ["H", "2i", 0.4533, 1.0007, 0.1381], ["H", "2i", 0.4921, 0.3969, 0.2153], ["C", "2i", 0.2729, 0.3886, 0.8852], ["C", "2i", 0.332, 0.7779, 0.447], ["C", "2i", 0.3713, 0.1373, 0.5151], ["C", "2i", 0.4645, 0.4722, 0.1297], ["O", "2i", 0.2495, 0.9374, 0.4042], ["O", "2i", 0.2673, 0.9366, 0.1356], ["O", "2i", 0.3109, 0.2977, 0.0028], ["Br", "2i", 0.0981, 0.817, 0.7875]], "relaxed_in": "r²SCAN+rVV10", "starting_structure": "a measured one from the Crystallography Open Database"}, "values": {"band_gap_eV": 4.62, "gap_type": "direct", "valence_top_at": "zone-boundary point k = (0.5, −0.5, 0)", "conduction_bottom_at": "zone-boundary point k = (0.5, −0.5, 0)", "least_direct_gap_eV": 4.62}, "ground_state": {"method": "r²SCAN+rVV10", "program": "dft", "energy_above_hull_meV_per_atom": 161, "band_gap_eV": 1.83, "magnetic_order": "ferromagnetic", "kind_of_order_is_decided_in_this_method": false}, "notes_on_the_results": {"notes": ["Both edges belong to the minority spin.", "The valence bands are as high at the zone-boundary point k = (−0.5, 0.5, 0.5), to within 0.01 eV.", "The remaining notes are on the crystal's structure and ground state.", "The magnetic order is undecided, since the lowest states are too close to rank with confidence."]}, "run_times": {"this_property": ["HSE06 single point with band energies (37 atoms, 24 k-points, bands at 4 k-points, spin-polarised): 71 s on 16 vCPUs (AMD EPYC)."]}}